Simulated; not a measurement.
{"formula": "In2BiTe", "space_group": "R-3m", "property": "Bader charges", "method": {"name": "r²SCAN+rVV10, with Bader's analysis of the density", "program": "our DFT code", "known_error": "In our tests on over 100 crystals, our DFT code's and VASP's mean charges of an element differed by 0.01 e in the median, and by about 0.3 e at most, in perchlorates, where our DFT code's match a calculation with all the electrons."}, "notes": ["A Bader charge is not an oxidation state: in a salt it's usually smaller, and in an alloy it also counts how the atoms share the space.", "Our own script averages the atoms' charges, and gives any maximum of the density on a bond between two like atoms of a non-metal or metalloid to those atoms.", "Electrons between the atoms, as in an electride, count as an atom's unless the density has a maximum there.", "The values leave out spin–orbit coupling."], "values": {"mean_charges_e": {"In": 0.53, "Bi": -0.38, "Te": -0.68}, "mean_basin_volumes_Å3": {"In": 23.8, "Bi": 34.8, "Te": 36.7}}, "structure": {"cell": {"a": 4.355, "c": 21.745}, "sites": [["In", "6c", 0, 0, 0.2514], ["Bi", "3a", 0, 0, 0], ["Te", "3b", 0, 0, 0.5]], "relaxed_in": "r²SCAN+rVV10", "starting_structure": "a calculated one from the Alexandria database"}, "ground_state": {"method": "r²SCAN+rVV10", "program": "our DFT code", "energy_above_hull_meV_per_atom": 48, "magnetic_order": "none"}, "run_times": {"this_property": ["Our DFT code, r²SCAN+rVV10 single point with Bader charges (4 atoms, 2,025 k-points): 26 s on 4 vCPUs (AMD EPYC)."]}}